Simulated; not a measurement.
{"formula": "Ni3VSe2S2", "space_group": "Cmm2", "property": "electric field gradients and quadrupole couplings", "method": {"name": "r²SCAN", "program": "our DFT code", "known_error": "In our tests on 74 crystals, none a known magnet or with a U, 83 quadrupole couplings lay typically 10% from the measured ones, but small ones can be far off, and in four salts with nearly degenerate d orbitals Fe's Mössbauer splittings were mostly 1.6 to 3 times too large."}, "notes": ["The gradients are for atoms at rest. Vzz is the tensor's principal value of largest size. A coupling is the size of eQVzz/h, for the isotope's tabulated quadrupole moment Q (Stone, IAEA, INDC(NDS)-0833, 2021). A site's number counts its element's sites in the structure's order.", "The gradients are those of the magnetic state, whose order, uneven filling of the orbitals or slight distortion can give a site a gradient or an asymmetry that the structure's symmetry forbids. Where it makes a site's atoms differ, the largest is given. An NQR line leaves out the hyperfine field of that order, which would split it.", "The remaining notes are on the crystal's structure and ground state.", "Without a U, r²SCAN can turn an insulating sulfide or selenide with moments into a metal, as r²SCAN did GaV₄S₈ in our tests, though most such metals had no gap in HSE06 either.", "r²SCAN can give a metal moments that are too large, or that the real one lacks, and can choose the wrong order."], "caution": "Some of these results are doubtful; see the notes after them.", "values": {"sites": {"Ni1": {"Vzz_1e21_V_per_m2": 1.85, "asymmetry": 0.66, "isotope": "61Ni", "quadrupole_coupling_size_MHz": 7.25, "highest_NQR_line_MHz": 3.88}, "Ni2": {"Vzz_1e21_V_per_m2": 1.98, "asymmetry": 0.02, "isotope": "61Ni", "quadrupole_coupling_size_MHz": 7.74, "highest_NQR_line_MHz": 3.87}, "V": {"Vzz_1e21_V_per_m2": 0.69, "asymmetry": 0.73, "Vzz_axis": "along b", "isotope": "51V", "quadrupole_coupling_size_MHz": 0.869, "highest_NQR_line_MHz": 0.176}, "Se": {"Vzz_1e21_V_per_m2": -10.4, "asymmetry": 0.02}, "S": {"Vzz_1e21_V_per_m2": -5.29, "asymmetry": 0.02, "isotope": "33S", "quadrupole_coupling_size_MHz": 8.87, "highest_NQR_line_MHz": 4.44}}}, "structure": {"cell": {"a": 7.618, "b": 7.479, "c": 5.331}, "sites": [["Ni", "2a", 0, 0, 0], ["Ni", "4c", 0.25, 0.25, 0.4758], ["V", "2a", 0, 0, 0.4919], ["Se", "4e", 0, 0.2566, 0.741], ["S", "4d", 0.2342, 0, 0.2506]], "relaxed_in": "r²SCAN", "starting_structure": "a calculated one from the Open Quantum Materials Database"}, "ground_state": {"method": "r²SCAN", "program": "our DFT code", "energy_above_hull_meV_per_atom": 21, "magnetic_order": "ferromagnetic"}, "notes_on_the_results": {"notes": ["By Löwdin's projections, V's d orbitals hold 4.05 electrons, and dxy + dx²−y² − (dxz + dyz)/2 − dz² is 0.00, with z along the axis of Vzz. These counts move charge from anions to cations, so they compare only between sites with like neighbours, and to about 0.03 electron. A positive imbalance makes Vzz more positive, but uneven p orbitals, which aren't counted, often outweigh it.", "The gradient at Ni1 and Ni2 is less sure than the known error says. In our repeats of gradients over 0.3 × 10²¹ V/m² that passed our other checks, our DFT code's and VASP's sizes differed by over a quarter at 17 of 48 sites of Ni and 12 of 44 of Ir, against 4% of all others.", "At Ni1, Ni2, Se and S, a coarser mesh of k-points may change the gradient by up to a quarter, or by 0.04 × 10²¹ V/m² where it is small."]}, "run_times": {"this_property": ["Our DFT code, r²SCAN single point with electric field gradients, 2 runs (8 atoms, spin-polarised): 2.2 min (1,200 k-points) and 3.3 min (2,560 k-points) on 16 vCPUs (AMD EPYC).", "Our DFT code, r²SCAN single point (8 atoms, 600 k-points, spin-polarised): 69 s on 16 vCPUs (AMD EPYC).", "Together these used 1.8 vCPU-hours."]}}